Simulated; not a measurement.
{"formula": "Rb3PdH5", "space_group": "P4/mbm", "property": "elastic stiffness", "method": {"name": "r²SCAN, from the stresses under strains of about 1% with the atoms relaxed, at 0 K", "program": "dft", "known_error": "In our tests of r²SCAN on semiconductors and insulators without moments, the bulk modulus was typically 6% from the measured one (167 crystals), and the shear modulus 4%, mostly too high (57)."}, "notes": ["The constants are the independent ones, in Voigt's notation, with x along a and y in the plane of a and b.", "The first three moduli are a polycrystal's, as Hill's means of Reuss's and Voigt's bounds, and they give the sound speeds and the Debye temperature. The hydrostatic bulk modulus is a single crystal's, in the limit of zero pressure. The minimum conductivity is Cahill's estimate of what vibrations alone would carry in the same solid fully disordered, at high temperature, and isn't the crystal's.", "An elastically stable crystal can still have unstable vibrations.", "The remaining notes are on the crystal's structure and ground state.", "The gap in r²SCAN is typically 20 to 30% too narrow, by our tests."], "structure": {"cell": {"a": 7.727, "c": 6.024}, "sites": [["Rb", "2a", 0, 0, 0], ["Rb", "4h", 0.1841, 0.6841, 0.5], ["Pd", "2d", 0, 0.5, 0], ["H", "2b", 0, 0, 0.5], ["H", "8k", 0.3922, 0.8922, 0.1911]], "relaxed_in": "r²SCAN", "starting_structure": "a measured one, of the deuterated compound, from the Crystallography Open Database"}, "values": {"bulk_modulus_GPa": 16.2, "shear_modulus_GPa": 8.2, "young_modulus_GPa": 21.0, "poisson_ratio": 0.28, "elastically_stable": true, "elastic_constants_GPa": {"C11": 24.9, "C12": 10.4, "C13": 10.6, "C33": 34.1, "C44": 6.2, "C66": 12.7}, "density_g_per_cm3": 3.4, "hydrostatic_bulk_modulus_GPa": 16.0, "bulk_modulus_bounds_GPa": [16.0, 16.3], "shear_modulus_bounds_GPa": [7.8, 8.5], "universal_anisotropy_index": 0.44, "bulk_over_shear_modulus": 1.98, "young_moduli_along_x_y_z_GPa": [19.3, 19.3, 27.7], "linear_compressibilities_along_x_y_z_per_TPa": [24.0, 24.0, 14.4], "longitudinal_sound_speed_km_per_s": 2.82, "transverse_sound_speed_km_per_s": 1.55, "mean_sound_speed_km_per_s": 1.73, "debye_temperature_K": 190, "minimum_lattice_thermal_conductivity_W_per_m_K": 0.45}, "ground_state": {"method": "r²SCAN", "program": "dft", "energy_above_hull_meV_per_atom": 0, "magnetic_order": "none"}, "run_times": {"this_property": ["r²SCAN relaxation in a fixed cell for the elastic constants, 5 runs (18 atoms, 48 k-points): from 8 s (3 steps) to 12 s (4 steps) on 16 vCPUs (AMD EPYC), summing to 50 s."]}}